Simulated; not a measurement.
{"formula": "AgMg2InTe4", "space_group": "I-42m", "property": "point defect", "of": {"defect": "Ag on Mg's site"}, "method": {"name": "HSE06 supercell at one k-point, with the atoms held where r²SCAN+rVV10 left them after a search in PBEsol, and corrected for its size", "program": "VASP 6.6.1, with our DFT code for the band gap and the permittivities, and pydefect 0.10.1 for the correction", "known_error": "This sort of defect wasn't checked systematically, but donors' levels deeper than 0.1 eV were 0.3 eV from measured ones on average, and anion vacancies' 0.5 eV; it binds localised holes less deeply than our study in r²SCAN, by up to 2 eV in the widest gaps."}, "notes": ["Charges from +3 to −3 were calculated, in a supercell of 48 atoms whose images lie 12.1 Å apart. There, at one mean-value k-point, away from Γ, VASP relaxed 20 defect structures with PBEsol, and then, with r²SCAN+rVV10, the best at each charge that the defect held. A relaxation stops, often at its first step in the second functional, once it is predicted to gain under 4 meV more in the first or 8 meV in the second, and that gain is counted. One that runs out of steps may have up to 50 meV left. The size correction (after Kumagai and Oba) uses a static permittivity of 8.8 to 9.1 by axis.", "Where Ag has a partly filled d or f shell, its levels are less sure, since its structures and spins come from semilocal functionals, and a hybrid too can misplace such a shell.", "Each charge's spin was chosen at a k-point that splits degenerate levels, and in PBEsol unless another came close there, so a higher one may be the true one. Only the nearest neighbours are listed, so longer bonds may be left out.", "The remaining notes are on the crystal's structure and ground state.", "r²SCAN+rVV10 puts Cu's and Ag's filled d levels too high, so such a compound's gap is typically 0.6 to 1.1 eV too narrow, and can close.", "With spin–orbit coupling a gap in r²SCAN+rVV10 is usually too narrow, so it needn't be nearer the real one than the gap without."], "caution": "Some of these results are doubtful; see the notes after them.", "structure": {"cell": {"a": 6.484, "c": 12.718}, "sites": [["Ag", "2a", 0, 0, 0], ["Mg", "4d", 0, 0.5, 0.25], ["In", "2b", 0, 0, 0.5], ["Te", "8i", 0.2496, 0.2496, 0.1259]], "relaxed_in": "r²SCAN+rVV10", "starting_structure": "a calculated one from the Alexandria database"}, "values": {"host_band_gap_eV": 2.06, "stable_charges": [0, -1], "further_charges_may_be_stable": true, "transition_levels": [{"charges": "0/-1", "above_valence_band_eV": 0.41, "below_conduction_band_eV": 1.65}]}, "ground_state": {"method": "r²SCAN+rVV10", "program": "our DFT code", "energy_above_hull_meV_per_atom": 9, "magnetic_order": "none"}, "notes_on_the_results": {"notes": ["VASP then ran HSE06 on four of the defect's structures and on the perfect cell, with the atoms held. Those are the states that were stable in r²SCAN or might become so, with any other spin that lay lowest in PBEsol but that neither of the two could hold, and the hybrid hasn't tested any other charge. The valence-band top is the perfect cell's highest level, moved by r²SCAN's step from its k-point to the true top, and the gap of 2.1 eV is HSE06's by our DFT code. These values leave out spin–orbit coupling, which narrows the ground state's gap by 0.22 eV.", "A carrier is widely spread in the hybrid. In so small a cell its exchange with itself and the size correction then make its level too deep, so that isn't settled.", "A charge of +1 isn't counted, since its last carriers are probably the band's own, which only so small a cell holds near the defect.", "As the Fermi level rises through the gap, the defect's charge seems to go from +1 to 0, then −1. (+1/0) isn't settled, and came out 0.06 eV above the valence-band top and 2.00 eV below the conduction-band bottom. (0/−1) lies 0.41 eV above the valence-band top and 1.65 eV below the conduction-band bottom.", "Counting from the valence-band top, the study from r²SCAN+rVV10's energies, in the same gap, has (0/−1) at 0.46 eV. That study's energy at a charge of 0 isn't plain r²SCAN's, whose self-interaction tends to spread a carrier. The trapped hole's energy is taken from its orbital, as calculated in the same structure without that carrier.", "At a charge of −1, it has 4 Te at 2.78 Å, where Mg had 4 Te at 2.78 Å. At a charge of 0, with one unpaired electron and 56% of the atoms' spin on five Te and one Ag, it has 4 Te at 2.77 Å, where Mg had 4 Te at 2.78 Å. At a charge of +1, with two unpaired electrons and 50% of the atoms' spin on four Te and one Ag, it has 4 Te at 2.76 Å, where Mg had 4 Te at 2.78 Å.", "At a charge of +1 a carrier has a wide orbital, which in so small a cell gains up to 0.08 eV too much by exchange with itself, so it may be bound that much less. With self-interaction taken out, the study in r²SCAN traps a hole 0.46 eV from the valence-band top, at a charge of 0. Methods can differ by half an eV or more on such a carrier, even on one structure.", "No starting structure put a second hole into the first one's distortion, so a state with two may lie lower than any here, which would deepen its level or add one."]}, "run_times": {"this_property": ["Our DFT code, r²SCAN single point, 2 runs (8 atoms): 8 s (32 k-points) and 9 s (147 k-points) on 4 vCPUs.", "Our DFT code, r²SCAN single point with band energies, 3 runs (8 atoms): from 5 s (32 k-points, bands at 3 k-points) to 9 s (32 k-points, bands at 39 k-points) on 4 vCPUs, summing to 22 s.", "Our DFT code, HSE06 single point with band energies (8 atoms, 32 k-points, bands at 1 k-point): 38 s on 16 vCPUs (AMD EPYC).", "Our DFT code, r²SCAN DFPT Γ-point phonons, permittivity and Born charges with their ground state (8 atoms, 75 k-points, 7×7×7 k-mesh for the density and further k-points of its own for the field's response): 67 s on 16 vCPUs (AMD EPYC).", "pydefect, finite-size charge corrections, 28 runs: 2 to 3 s each on 4 vCPUs, summing to 64 s.", "Its runs, timed or not, include those on the perfect crystal, and the semilocal search for the defect's structures."]}}